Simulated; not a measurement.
{"formula": "NbIr6Zn5", "space_group": "Cmmm", "property": "Bader charges", "method": {"name": "r²SCAN, with Bader's analysis of the density", "program": "our DFT code", "known_error": "In our tests on over 100 crystals, our DFT code's and VASP's mean charges of an element differed by 0.01 e in the median, and by about 0.3 e at most, in perchlorates, where our DFT code's match a calculation with all the electrons."}, "notes": ["Sites are numbered by element in the order of the structure's list, and are given only where an element's atoms differ by 0.05 e or more.", "A Bader charge is not an oxidation state: in a salt it's usually smaller, and in an alloy it also counts how the atoms share the space.", "Our own script averages the atoms' charges, and gives any maximum of the density on a bond between two like atoms of a non-metal or metalloid to those atoms.", "Electrons between the atoms, as in an electride, count as an atom's unless the density has a maximum there.", "The values leave out spin–orbit coupling."], "structure": {"cell": {"a": 4.298, "b": 12.835, "c": 6.073}, "sites": [["Nb", "2a", 0, 0, 0], ["Ir", "4l", 0, 0.5, 0.2554], ["Ir", "8n", 0, 0.1684, 0.2531], ["Zn", "2d", 0, 0, 0.5], ["Zn", "4i", 0, 0.3333, 0], ["Zn", "4j", 0, 0.3347, 0.5]], "relaxed_in": "r²SCAN", "starting_structure": "a calculated one from the Alexandria database"}, "values": {"mean_charges_e": {"Nb": 1.67, "Ir": -0.77, "Zn": 0.59}, "charges_of_unlike_sites_e": {"Ir1": -0.84, "Ir2": -0.73}, "mean_basin_volumes_Å3": {"Nb": 11.0, "Ir": 18.0, "Zn": 9.7}}, "ground_state": {"method": "r²SCAN", "program": "our DFT code", "energy_above_hull_meV_per_atom": 63, "magnetic_order": "none"}, "run_times": {"this_property": ["Our DFT code, r²SCAN single point with Bader charges (12 atoms, 540 k-points): 86 s on 4 vCPUs (Intel Xeon)."]}}